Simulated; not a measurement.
{"material": "MgSe/GaAs₀.₅₆₂₅Sb₀.₄₃₇₅ on InP(110)", "family": "junctions between semiconductors of different families", "design": {"substrate": "InP", "face": "110", "first": "MgSe", "second": "GaAs0.5625Sb0.4375"}, "junction": "MgSe/GaAs₀.₅₆₂₅Sb₀.₄₃₇₅ on InP(110)", "substrate": "InP", "face": "110", "method": "VASP. Each layer is strained to the substrate's lattice and relaxed in r²SCAN+rVV10. Its band edges are HSE06's, plus the shift that spin–orbit coupling gives the valence edge in r²SCAN. A superlattice of the two, relaxed in r²SCAN, lines them up. An alloy's conduction edge is the centre of its lowest unfolded valley. Its valence edge comes from the centre of its cell's three top levels, split again by the standard three-band formula, with its parents' calculated splitting under this strain and the cell's own strength of spin–orbit coupling.", "check_against_measurements": {"summary": "Against 14 measured junctions between families, the barrier for holes missed by 0.38 eV on average and by up to 0.75. Ten have germanium or its tin alloy as one side, six of them from one laboratory, and all ten steps came out too large in size. Only two join a III–V to a II–VI, and both came out about 0.2 eV too small. The other two, with silicon and copper chloride, came out 0.6 eV too small, and silicon-rich layers were left out of these rules after that was seen. Ten were measured on (001), where the offset depends on the interface's make-up, and all were calculated on (110). Barriers for electrons missed by 0.34 on average, their changes were no better than predicting none, and the gaps weren't scored.", "properties": {"barrier for holes": {"bar": "missed, with values 0.38 eV off on average against a bar of 0.34, though its error in a change is 0.17 where predicting no change has 0.49", "least_change_taken_as_resolved": "0.65 eV"}}, "failed": {"barrier for electrons": "an error in a change of 0.34 eV, against a bar of 0.17 and 0.33 for predicting no change"}}, "limits": "The atoms are at rest and the interfaces abrupt. Each layer is taken as coherent and uniform, whether or not it could be grown so. This method's gaps are mostly too small, by up to about 0.3 eV in cubic III–V compounds, 0.5 in cubic II–VI ones and 0.9 in ZnO, so it can close a narrow gap that is really open. Real interfaces between families mix and dope each other, which is left out. Against the centre of the top levels in cells of 256 atoms, in r²SCAN without spin–orbit coupling, an alloy's valence edge was mostly within 0.04 eV, but up to 0.12 too low in alloys of very unlike anions, whose highest, partly localised level lay up to 0.18 above it. The small cell also mixes the valleys, so the conduction edge can lie 0.3 eV above the cell's lowest level, and is then uncertain by about 0.1.", "definition": "A barrier is the step in energy that a carrier meets in passing from the first layer into the second, as the mean of the superlattice's two interfaces. For electrons it is the second layer's conduction edge less the first's, and for holes the first layer's valence edge less the second's.", "barriers_eV": {"HSE06": {"electrons": -0.572, "holes": -2.273}, "HSE06 with spin–orbit coupling": {"electrons": -0.572, "holes": -2.309}}, "alignment_as_calculated": "of type I, with both carriers in the second layer, though its smaller barrier is near enough to zero for the method's error to change the type", "first_layer": {"material": "MgSe", "cell": "four atoms", "unstrained_a_by_Vegards_law_A": 5.934, "mean_strain_in_plane_percent": -0.83, "strain_along_growth_axis_percent": 0.78, "mean_tensile_stress_in_plane_GPa": -0.6, "mean_bond_lengths_A": {"Mg–Se": 2.562}, "band_gap_eV": {"HSE06": 3.644, "HSE06 with spin–orbit coupling": 3.533}, "HSE06_valleys_above_conduction_edge_eV": {"Γ": [-0.0], "X": [0.62, 0.62, 0.6], "Δ": [0.81, 0.81, 0.79], "L": [1.65, 1.65, 1.58, 1.58]}, "r2SCAN_splitting_of_top_two_valence_bands_eV": 0.054, "structure_before_relaxing": {"cell_A": [[4.161, 0.0, 0.0], [0.0, 5.885, 0.0], [0.0, 0.0, 4.217]], "symbols": ["Mg", "Se", "Mg", "Se"], "positions_A": [[0.0, 0.0, 1.054], [0.0, 1.471, 3.163], [2.081, 2.942, 3.163], [2.081, 4.414, 1.054]]}, "structure_after_relaxing": {"cell_A": [[4.161, 0.0, 0.0], [0.0, 5.885, 0.0], [0.0, 0.0, 4.229]], "symbols": ["Mg", "Se", "Mg", "Se"], "positions_A": [[-0.0, 0.008, 1.057], [0.0, 1.463, 3.172], [2.081, 2.95, 3.172], [2.081, 4.406, 1.057]]}}, "second_layer": {"material": "GaAs0.5625Sb0.4375", "cell": "one special quasirandom structure of 32 atoms", "unstrained_a_by_Vegards_law_A": 5.851, "mean_strain_in_plane_percent": 0.58, "strain_along_growth_axis_percent": -0.22, "mean_tensile_stress_in_plane_GPa": 0.8, "mean_bond_lengths_A": {"Ga–As": 2.482, "Ga–Sb": 2.624}, "band_gap_eV": {"HSE06": 0.799, "HSE06 with spin–orbit coupling": 0.653}, "HSE06_valleys_above_conduction_edge_eV": {"Γ": [0.0], "L": [0.37, 0.38, 0.45, 0.47], "Δ": [0.82, 0.82, 0.79], "X": [0.95, 0.95, 0.86]}, "splitting_of_top_two_valence_bands_from_its_parents_under_this_strain_eV": 0.044, "small_cells_own_highest_level_above_the_valence_edge_eV": 0.029, "structure_before_relaxing": {"cell_A": [[8.323, 0.0, 0.0], [0.0, 11.77, 0.0], [0.0, 0.0, 8.246]], "symbols": ["Ga", "As", "Ga", "As", "Ga", "Sb", "Ga", "As", "Ga", "As", "Ga", "As", "Ga", "Sb", "Ga", "Sb", "Ga", "As", "Ga", "As", "Ga", "As", "Ga", "Sb", "Ga", "As", "Ga", "Sb", "Ga", "Sb", "Ga", "Sb"], "positions_A": [[0.0, 0.0, 1.031], [0.0, 1.471, 3.092], [2.081, 2.942, 3.092], [2.081, 4.414, 1.031], [0.0, 0.0, 5.154], [0.0, 1.471, 7.215], [2.081, 2.942, 7.215], [2.081, 4.414, 5.154], [0.0, 5.885, 1.031], [0.0, 7.356, 3.092], [2.081, 8.828, 3.092], [2.081, 10.299, 1.031], [0.0, 5.885, 5.154], [0.0, 7.356, 7.215], [2.081, 8.828, 7.215], [2.081, 10.299, 5.154], [4.161, 0.0, 1.031], [4.161, 1.471, 3.092], [6.242, 2.942, 3.092], [6.242, 4.414, 1.031], [4.161, 0.0, 5.154], [4.161, 1.471, 7.215], [6.242, 2.942, 7.215], [6.242, 4.414, 5.154], [4.161, 5.885, 1.031], [4.161, 7.356, 3.092], [6.242, 8.828, 3.092], [6.242, 10.299, 1.031], [4.161, 5.885, 5.154], [4.161, 7.356, 7.215], [6.242, 8.828, 7.215], [6.242, 10.299, 5.154]]}, "structure_after_relaxing": {"cell_A": [[8.323, 0.0, 0.0], [0.0, 11.77, 0.0], [0.0, 0.0, 8.257]], "symbols": ["Ga", "As", "Ga", "As", "Ga", "Sb", "Ga", "As", "Ga", "As", "Ga", "As", "Ga", "Sb", "Ga", "Sb", "Ga", "As", "Ga", "As", "Ga", "As", "Ga", "Sb", "Ga", "As", "Ga", "Sb", "Ga", "Sb", "Ga", "Sb"], "positions_A": [[0.107, -0.008, 1.139], [0.032, 1.528, 3.055], [2.087, 2.945, 3.087], [2.097, 4.39, 1.074], [-0.001, 0.101, 5.042], [0.02, 1.516, 7.253], [2.157, 3.053, 7.227], [2.098, 4.388, 5.112], [0.005, 5.759, 1.116], [0.035, 7.296, 3.059], [2.098, 8.745, 3.002], [2.102, 10.33, 1.098], [0.112, 5.856, 5.065], [0.04, 7.315, 7.25], [2.082, 8.94, 7.343], [2.096, 10.331, 5.121], [4.063, 0.077, 1.057], [4.132, 1.529, 3.068], [6.24, 2.849, 2.999], [6.225, 4.388, 1.087], [4.156, 0.182, 5.149], [4.123, 1.535, 7.263], [6.147, 2.963, 7.338], [6.229, 4.395, 5.124], [4.157, 5.779, 1.134], [4.129, 7.3, 3.059], [6.229, 8.636, 3.088], [6.23, 10.32, 1.08], [4.052, 5.876, 5.05], [4.126, 7.315, 7.25], [6.245, 8.826, 7.218], [6.222, 10.327, 5.101]]}}, "superlattice_before_relaxing": {"cell_A": [[8.323, 0.0, 0.0], [0.0, 11.77, 0.0], [0.0, 0.0, 33.428]], "symbols": ["Mg", "Se", "Mg", "Se", "Mg", "Se", "Mg", "Se", "Mg", "Se", "Mg", "Se", "Mg", "Se", "Mg", "Se", "Mg", "Se", "Mg", "Se", "Mg", "Se", "Mg", "Se", "Mg", "Se", "Mg", "Se", "Mg", "Se", "Mg", "Se", "Mg", "Se", "Mg", "Se", "Mg", "Se", "Mg", "Se", "Mg", "Se", "Mg", "Se", "Mg", "Se", "Mg", "Se", "Mg", "Se", "Mg", "Se", "Mg", "Se", "Mg", "Se", "Mg", "Se", "Mg", "Se", "Mg", "Se", "Mg", "Se", "Ga", "As", "Ga", "As", "Ga", "Sb", "Ga", "As", "Ga", "As", "Ga", "As", "Ga", "Sb", "Ga", "Sb", "Ga", "As", "Ga", "As", "Ga", "As", "Ga", "Sb", "Ga", "As", "Ga", "Sb", "Ga", "Sb", "Ga", "Sb", "Ga", "As", "Ga", "As", "Ga", "Sb", "Ga", "As", "Ga", "As", "Ga", "As", "Ga", "Sb", "Ga", "Sb", "Ga", "As", "Ga", "As", "Ga", "As", "Ga", "Sb", "Ga", "As", "Ga", "Sb", "Ga", "Sb", "Ga", "Sb"], "positions_A": [[0.0, 0.008, 1.057], [0.0, 1.463, 3.172], [2.081, 2.95, 3.172], [2.081, 4.406, 1.057], [0.0, 0.008, 5.286], [0.0, 1.463, 7.4], [2.081, 2.95, 7.4], [2.081, 4.406, 5.286], [0.0, 0.008, 9.515], [0.0, 1.463, 11.629], [2.081, 2.95, 11.629], [2.081, 4.406, 9.515], [0.0, 0.008, 13.743], [0.0, 1.463, 15.858], [2.081, 2.95, 15.858], [2.081, 4.406, 13.743], [0.0, 5.893, 1.057], [0.0, 7.348, 3.172], [2.081, 8.835, 3.172], [2.081, 10.291, 1.057], [0.0, 5.893, 5.286], [0.0, 7.348, 7.4], [2.081, 8.835, 7.4], [2.081, 10.291, 5.286], [0.0, 5.893, 9.515], [0.0, 7.348, 11.629], [2.081, 8.835, 11.629], [2.081, 10.291, 9.515], [0.0, 5.893, 13.743], [0.0, 7.348, 15.858], [2.081, 8.835, 15.858], [2.081, 10.291, 13.743], [4.161, 0.008, 1.057], [4.161, 1.463, 3.172], [6.242, 2.95, 3.172], [6.242, 4.406, 1.057], [4.161, 0.008, 5.286], [4.161, 1.463, 7.4], [6.242, 2.95, 7.4], [6.242, 4.406, 5.286], [4.161, 0.008, 9.515], [4.161, 1.463, 11.629], [6.242, 2.95, 11.629], [6.242, 4.406, 9.515], [4.161, 0.008, 13.743], [4.161, 1.463, 15.858], [6.242, 2.95, 15.858], [6.242, 4.406, 13.743], [4.161, 5.893, 1.057], [4.161, 7.348, 3.172], [6.242, 8.835, 3.172], [6.242, 10.291, 1.057], [4.161, 5.893, 5.286], [4.161, 7.348, 7.4], [6.242, 8.835, 7.4], [6.242, 10.291, 5.286], [4.161, 5.893, 9.515], [4.161, 7.348, 11.629], [6.242, 8.835, 11.629], [6.242, 10.291, 9.515], [4.161, 5.893, 13.743], [4.161, 7.348, 15.858], [6.242, 8.835, 15.858], [6.242, 10.291, 13.743], [0.107, 11.762, 18.054], [0.032, 1.528, 19.97], [2.087, 2.945, 20.002], [2.097, 4.39, 17.989], [8.322, 0.101, 21.957], [0.02, 1.516, 24.168], [2.157, 3.053, 24.142], [2.098, 4.388, 22.027], [0.005, 5.759, 18.031], [0.035, 7.296, 19.974], [2.098, 8.745, 19.917], [2.102, 10.33, 18.013], [0.112, 5.856, 21.98], [0.04, 7.315, 24.165], [2.082, 8.94, 24.258], [2.096, 10.331, 22.036], [4.063, 0.077, 17.972], [4.132, 1.529, 19.983], [6.24, 2.849, 19.914], [6.225, 4.388, 18.002], [4.156, 0.182, 22.063], [4.123, 1.535, 24.178], [6.147, 2.963, 24.252], [6.229, 4.395, 22.039], [4.157, 5.779, 18.049], [4.129, 7.3, 19.974], [6.229, 8.636, 20.002], [6.23, 10.32, 17.995], [4.052, 5.876, 21.964], [4.126, 7.315, 24.165], [6.245, 8.826, 24.133], [6.222, 10.327, 22.016], [0.107, 11.762, 26.311], [0.032, 1.528, 28.226], [2.087, 2.945, 28.258], [2.097, 4.39, 26.246], [8.322, 0.101, 30.214], [0.02, 1.516, 32.425], [2.157, 3.053, 32.399], [2.098, 4.388, 30.283], [0.005, 5.759, 26.288], [0.035, 7.296, 28.23], [2.098, 8.745, 28.174], [2.102, 10.33, 26.269], [0.112, 5.856, 30.236], [0.04, 7.315, 32.422], [2.082, 8.94, 32.515], [2.096, 10.331, 30.292], [4.063, 0.077, 26.229], [4.132, 1.529, 28.239], [6.24, 2.849, 28.171], [6.225, 4.388, 26.258], [4.156, 0.182, 30.32], [4.123, 1.535, 32.434], [6.147, 2.963, 32.509], [6.229, 4.395, 30.295], [4.157, 5.779, 26.305], [4.129, 7.3, 28.23], [6.229, 8.636, 28.259], [6.23, 10.32, 26.252], [4.052, 5.876, 30.221], [4.126, 7.315, 32.422], [6.245, 8.826, 32.39], [6.222, 10.327, 30.273]]}, "superlattice_after_relaxing": {"cell_A": [[8.323, 0.0, 0.0], [0.0, 11.77, 0.0], [0.0, 0.0, 33.428]], "symbols": ["Mg", "Se", "Mg", "Se", "Mg", "Se", "Mg", "Se", "Mg", "Se", "Mg", "Se", "Mg", "Se", "Mg", "Se", "Mg", "Se", "Mg", "Se", "Mg", "Se", "Mg", "Se", "Mg", "Se", "Mg", "Se", "Mg", "Se", "Mg", "Se", "Mg", "Se", "Mg", "Se", "Mg", "Se", "Mg", "Se", "Mg", "Se", "Mg", "Se", "Mg", "Se", "Mg", "Se", "Mg", "Se", "Mg", "Se", "Mg", "Se", "Mg", "Se", "Mg", "Se", "Mg", "Se", "Mg", "Se", "Mg", "Se", "Ga", "As", "Ga", "As", "Ga", "Sb", "Ga", "As", "Ga", "As", "Ga", "As", "Ga", "Sb", "Ga", "Sb", "Ga", "As", "Ga", "As", "Ga", "As", "Ga", "Sb", "Ga", "As", "Ga", "Sb", "Ga", "Sb", "Ga", "Sb", "Ga", "As", "Ga", "As", "Ga", "Sb", "Ga", "As", "Ga", "As", "Ga", "As", "Ga", "Sb", "Ga", "Sb", "Ga", "As", "Ga", "As", "Ga", "As", "Ga", "Sb", "Ga", "As", "Ga", "Sb", "Ga", "Sb", "Ga", "Sb"], "positions_A": [[0.003, -0.122, 1.182], [0.002, 1.314, 3.295], [2.089, 2.773, 3.197], [2.102, 4.228, 1.062], [0.003, -0.153, 5.381], [0.003, 1.32, 7.468], [2.083, 2.803, 7.423], [2.08, 4.25, 5.303], [0.003, -0.139, 9.569], [0.001, 1.312, 11.677], [2.083, 2.789, 11.637], [2.083, 4.253, 9.536], [0.006, -0.132, 13.798], [0.02, 1.379, 15.897], [2.079, 2.914, 15.913], [2.083, 4.25, 13.729], [0.002, 5.695, 1.188], [-0.001, 7.203, 3.26], [2.089, 8.678, 3.217], [2.119, 10.222, 1.141], [0.003, 5.743, 5.361], [0.003, 7.198, 7.463], [2.083, 8.686, 7.444], [2.081, 10.133, 5.33], [0.004, 5.741, 9.568], [0.002, 7.202, 11.674], [2.083, 8.691, 11.651], [2.083, 10.146, 9.547], [0.01, 5.728, 13.775], [0.031, 7.19, 15.902], [2.082, 8.765, 15.898], [2.084, 10.153, 13.749], [4.157, 0.019, 0.995], [4.162, 1.299, 3.225], [6.235, 2.769, 3.243], [6.219, 4.227, 1.124], [4.16, -0.151, 5.335], [4.161, 1.313, 7.441], [6.242, 2.799, 7.442], [6.245, 4.255, 5.333], [4.161, -0.134, 9.56], [4.164, 1.309, 11.681], [6.243, 2.795, 11.646], [6.243, 4.257, 9.546], [4.157, -0.125, 13.816], [4.142, 1.379, 15.935], [6.244, 2.882, 15.902], [6.243, 4.259, 13.738], [4.158, 5.734, 1.209], [4.163, 7.201, 3.294], [6.234, 8.685, 3.207], [6.204, 10.213, 1.121], [4.161, 5.732, 5.379], [4.161, 7.198, 7.47], [6.243, 8.681, 7.423], [6.244, 10.138, 5.319], [4.161, 5.74, 9.571], [4.163, 7.203, 11.673], [6.243, 8.688, 11.601], [6.242, 10.153, 9.512], [4.154, 5.727, 13.769], [4.132, 7.191, 15.889], [6.243, 8.641, 15.724], [6.241, 10.163, 13.678], [0.089, 11.839, 18.055], [0.029, 1.698, 19.889], [2.086, 3.125, 19.974], [2.078, 4.523, 17.96], [8.32, 0.261, 21.879], [0.017, 1.669, 24.103], [2.153, 3.209, 24.116], [2.102, 4.543, 22.005], [0.002, 5.873, 18.065], [0.032, 7.474, 19.935], [2.086, 8.93, 19.868], [2.08, 10.417, 17.91], [0.112, 6.004, 21.926], [0.038, 7.475, 24.112], [2.08, 9.102, 24.222], [2.097, 10.494, 22.0], [4.076, 0.057, 18.098], [4.134, 1.69, 19.948], [6.237, 3.036, 19.855], [6.243, 4.528, 17.908], [4.157, 0.346, 22.027], [4.122, 1.693, 24.136], [6.145, 3.12, 24.215], [6.225, 4.549, 22.0], [4.158, 5.865, 18.041], [4.125, 7.476, 19.894], [6.232, 8.813, 19.951], [6.246, 10.375, 17.864], [4.052, 6.039, 21.89], [4.125, 7.477, 24.102], [6.245, 8.99, 24.11], [6.22, 10.485, 21.982], [0.106, 11.922, 26.255], [0.031, 1.691, 28.169], [2.085, 3.115, 28.22], [2.093, 4.555, 26.208], [8.319, 0.265, 30.15], [0.014, 1.564, 32.41], [2.148, 3.06, 32.224], [2.094, 4.571, 30.248], [0.002, 5.925, 26.24], [0.035, 7.454, 28.19], [2.096, 8.901, 28.15], [2.102, 10.488, 26.238], [0.108, 6.051, 30.216], [0.023, 7.414, 32.454], [2.081, 8.978, 32.399], [2.095, 10.498, 30.261], [4.065, 0.233, 26.179], [4.131, 1.694, 28.173], [6.239, 3.017, 28.14], [6.225, 4.548, 26.218], [4.161, 0.34, 30.23], [4.134, 1.623, 32.339], [6.157, 2.996, 32.341], [6.233, 4.583, 30.255], [4.157, 5.941, 26.248], [4.126, 7.454, 28.184], [6.227, 8.788, 28.269], [6.23, 10.472, 26.247], [4.058, 6.064, 30.196], [4.139, 7.413, 32.443], [6.242, 8.933, 32.393], [6.225, 10.486, 30.293]]}, "run_times": ["r²SCAN+rVV10 relaxation of a strained layer in VASP, 2 runs (4 to 32 atoms): 126 to 2,629 s each on 16 vCPUs (AMD EPYC, Intel Xeon).", "r²SCAN and HSE06 levels of a strained layer in VASP, 2 runs (4 to 32 atoms): 70 to 3,160 s each on 16 vCPUs (AMD EPYC, Intel Xeon).", "r²SCAN levels of a strained layer, without and with spin–orbit coupling, in VASP, 2 runs (4 to 32 atoms): 43 to 668 s each on 16 vCPUs (AMD EPYC, Intel Xeon).", "r²SCAN relaxation of the superlattice in VASP (128 atoms): 1,811 s on 60 vCPUs (AMD EPYC)."]}